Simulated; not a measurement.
{"material": "amorphous Zr₄₈Al₃₁Hf₂₁ oxynitride with 29% N", "nominal_atomic_percent": {"Al": 11.87, "Hf": 8.04, "N": 17.89, "O": 43.81, "Zr": 18.38}, "how_its_cells_were_made": "The learned potential PET-MAD-S 1.6 cooled 6 melts of about 100 atoms (starting temperature 3500 to 4300 K) at 78 to 94 K/ps, with its pressure corrected to DFT's, to 45% of their starting temperature, and then to 300 K in a few ps. VASP, in r²SCAN+rVV10 without spin, then relaxed each glass's atoms and volume at 0 K. Springs kept the hot anions from pairing. So fast a quench leaves more disorder than a real glass has, and the composition may really crystallise or unmix.", "cell": "Number 6 of 6. One cell's values scatter about the glass's.", "atoms_in_the_cell": {"Al": 12, "Hf": 8, "N": 18, "O": 43, "Zr": 18}, "structure": {"method": "A learned potential's quench, last relaxed in r²SCAN+rVV10 by our DFT code.", "cubic_cell_side_angstrom": 10.673, "positions_angstrom": {"Al": [[9.89, 5.53, 7.16], [9.26, 1.46, 3.2], [0.54, 1.13, 5.53], [8.05, 0.75, 5.72], [9.8, 3.12, 9.73], [2.06, 9.9, 9.42], [1.99, 3.9, 6.18], [3.63, 1.57, 0.23], [1.67, 3.91, 1.09], [9.1, 0.44, 0.87], [2.2, 1.54, 7.89], [8.41, 7.91, 7.41]], "Hf": [[1.1, 6.77, 2.66], [4.67, 3.85, 8.22], [5.56, 2.86, 4.94], [1.48, 10.13, 2.26], [1.8, 4.8, 9.01], [7.83, 3.24, 7.03], [4.69, 7.93, 2.65], [1.3, 7.8, 7.34]], "N": [[7.91, 1.24, 7.52], [0.96, 2.87, 5.13], [2.63, 3.34, 7.8], [3.0, 8.38, 8.71], [9.62, 0.53, 4.77], [8.28, 6.92, 0.45], [9.08, 3.28, 2.98], [10.05, 7.44, 6.56], [8.92, 4.83, 5.73], [3.68, 5.47, 9.46], [9.87, 5.94, 2.78], [0.47, 1.1, 7.39], [3.45, 0.55, 6.93], [0.39, 9.28, 8.87], [6.45, 8.92, 1.96], [1.89, 0.36, 4.21], [5.57, 2.57, 6.88], [2.04, 5.7, 1.07]], "O": [[6.71, 4.42, 8.27], [4.64, 9.65, 3.93], [6.7, 0.2, 4.71], [2.6, 8.31, 2.78], [4.23, 5.87, 2.85], [1.73, 5.76, 4.32], [5.2, 9.26, 6.83], [5.93, 10.16, 9.43], [3.45, 3.78, 5.02], [6.27, 4.8, 0.66], [4.72, 2.14, 9.37], [8.36, 8.89, 8.9], [7.55, 2.48, 5.14], [4.42, 5.59, 6.88], [8.33, 9.56, 6.41], [2.47, 0.93, 9.57], [1.11, 5.34, 7.04], [6.12, 7.22, 9.24], [1.15, 9.34, 6.01], [7.88, 0.93, 2.1], [1.18, 3.42, 2.64], [8.71, 4.13, 10.62], [4.96, 0.71, 1.01], [10.57, 8.63, 3.21], [0.47, 7.86, 0.89], [8.9, 6.38, 8.5], [9.61, 3.81, 8.11], [5.91, 4.78, 4.82], [2.34, 9.5, 0.44], [4.38, 7.34, 0.71], [8.16, 8.09, 4.32], [5.39, 7.32, 4.54], [2.47, 1.13, 1.73], [9.47, 1.37, 10.07], [6.99, 7.24, 6.56], [4.64, 1.83, 3.5], [7.24, 6.21, 2.85], [0.77, 3.54, 10.28], [0.88, 6.63, 9.2], [3.09, 7.63, 6.08], [10.42, 0.61, 2.01], [8.8, 9.42, 0.63], [3.34, 3.32, 0.78]], "Zr": [[7.46, 6.05, 4.88], [4.59, 7.41, 7.82], [9.93, 7.82, 9.95], [3.14, 9.84, 5.51], [5.35, 0.73, 7.93], [4.31, 5.19, 0.88], [2.46, 7.47, 10.62], [8.33, 4.79, 1.85], [10.4, 4.28, 4.14], [6.4, 8.96, 5.27], [6.79, 8.78, 10.46], [7.37, 5.62, 9.76], [3.83, 5.87, 4.9], [2.54, 2.22, 3.56], [9.63, 0.19, 8.31], [5.92, 0.27, 2.58], [9.97, 9.01, 5.11], [8.59, 7.87, 2.26]]}}, "density": {"method": "The volume that VASP's r²SCAN+rVV10 gave after the learned potential's quench.", "known_error": "It was 4% from the measured density (root mean square) in 45 oxide glasses and dense films.", "g_per_cm3": 5.92}, "thermal_conductivity": {"method": "Calculated by the harmonic theory of Allen and Feldman, in r²SCAN+rVV10 without spin, by our plane-wave PAW DFT code. That relaxed the cell's atoms again at its volume, to 0.003 eV/Å, and found its force constants by perturbation theory, at 500 eV and Γ. They were interpolated to 4×4×4 wavevectors, with the long-ranged forces of the Born charges. A mode's diffusivity sums its couplings to the others by the heat flux, and we gave that sum's delta function a Gaussian's standard deviation of 1.3 meV, which is four spacings of the lower half of the modes. The modes have Bose–Einstein statistics, and the structure is frozen at every temperature. Anharmonicity, the long free paths of sound waves, any electrons' heat and a film's interfaces are left out.", "known_error": "It usually reads low, and it failed its check on films. For about 55 bulk oxide glasses at room temperature, it gave a median 0.8 of the measured value, and 0.65 to 1.1 for eight in ten. About a quarter of those were measured as diffusivities, which we multiplied by our own heat capacities. For 19 oxide and nitride films the median was 0.8 too, but that range was 0.5 to 1.6, and it predicted the changes between one laboratory's films no better than assuming none. In–Zn and In–Ga–Zn oxides read 0.45 to 0.75, and no oxide of Hf or Zr could be checked. Other temperatures are nearly unchecked, and the cold values can be much lower still, as Si₃N₄'s was at 100 K.", "at_300_k_w_per_m_k": 0.939, "along_x_y_and_z_at_300_k_w_per_m_k": [0.851, 0.961, 1.0], "by_temperature_w_per_m_k": {"100 K": 0.409, "150 K": 0.604, "200 K": 0.752, "250 K": 0.86, "300 K": 0.939, "400 K": 1.04, "500 K": 1.09, "600 K": 1.13}}, "dielectric_response": {"method": "Perturbation theory in r²SCAN+rVV10 by our DFT code, on a shifted 2×2×2 mesh, with the ions' part from the harmonic modes at Γ. One soft mode can dominate that part in a cell.", "known_error": "These weren't themselves checked against measurements. In 356 oxide cells both constants were a median 2% above those of a method in VASP, whose static constant erred by about 25% against measured oxides. That one was 1.6 to 1.8 times too high for five of nine films with much La or Zr, and only 0.4 to 0.6 of the four highest measured constants, those of Nb₂O₅, SrTa₂O₆, LaLuO₃ and a bismuth borate.", "electronic_dielectric_constant": 4.99, "static_dielectric_constant": 21.8, "mean_born_charges_e": {"Al": 2.97, "Hf": 4.74, "N": -3.08, "O": -2.49, "Zr": 4.95}}, "run_times": ["r²SCAN+rVV10 relaxation, perturbation theory with a field and Allen–Feldman sums in our DFT code (99 atoms): 623 s on 16 vCPUs (AMD EPYC)."]}